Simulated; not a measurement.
{"formula": "Ba3Rh4Si16", "space_group": "I4/mmm", "property": "optical response and colour of a metal", "method": {"name": "r²SCAN", "program": "dft", "known_error": "In our tests on 21 metals, its reflectance near 633 nm missed the measured one by 4 percentage points in the median, but by 19 to 28 in copper, TiN and AuAl₂, and in an earlier test by 38 in VN."}, "notes": ["The spectrum is that of independent particles, without local fields or spin–orbit coupling. The free electrons' damping isn't calculated, but taken as 0.1 eV. The transitions between bands are smeared by 0.1 eV, and their lifetimes, which would smooth peaks and dips, are left out.", "A reflectance is a flat surface's at normal incidence, and the colour is that of its mirror reflection in daylight. They and ε are means over polarisations. The film is free-standing and has that mean ε, and the sunlight is AM1.5G. The sphere is far smaller than the wavelength, and a value for a range is a mean over photon energy. The dip is the lowest clear local minimum from 390 to 750 nm, and its place is only rough.", "The lowest plasmon is taken as the first energy at which ε₁ rises through zero with an ε₂ under 2, or under 5 if that zero is sharp. The strongest peak of energy loss can lie far higher. Over 8 eV ε₁ often grazes zero, so the plasmon can be many eV wide, and another zero could have counted. Its energy hasn't been tested against measurement."], "values": {"unscreened_plasma_energy_of_free_electrons_eV": 3.48, "least_unscreened_plasma_energy_over_polarisations_eV": 2.51, "polarisation_of_plasmon_and_onset": "across c", "lowest_plasmon_eV": 14.9, "interband_onset_eV": null, "reflectance_percent": {"450 nm": 49, "550 nm": 49, "633 nm": 53, "650 nm": 54}, "permittivity_at_633_nm": {"ε1": -1.1, "ε2": 17}, "dip_in_reflectance": {"wavelength_nm": 410, "reflectance_percent": 46}, "interband_ε2": {"0.5 eV": 85, "0.75 eV": 60, "1 eV": 40, "1.25 eV": 24, "1.5 eV": 18, "2 eV": 17, "3 eV": 14, "5 eV": 8.9}, "plasmonic_quality_−ε1/ε2_at_633_nm": 0.07, "colour_CIELAB": {"L*": 76, "a*": 3, "b*": 1, "C*": 3}, "sunlight_absorbed_by_an_opaque_piece_percent": 41, "daylight_through_a_10_nm_film_percent": 28, "width_of_hyperbolic_range_eV": 0.0, "absorption_of_a_small_sphere_in_water_um2_per_um3": {"400 to 700 nm": 16, "700 to 1350 nm": 6.0}, "mean_interband_ε2_from_800_to_2500_nm": 43}, "structure": {"cell": {"a": 6.271, "c": 21.743}, "sites": [["Ba", "2a", 0, 0, 0], ["Ba", "4d", 0, 0.5, 0.25], ["Rh", "8g", 0, 0.5, 0.089], ["Si", "4e", 0, 0, 0.1964], ["Si", "4e", 0, 0, 0.3096], ["Si", "8j", 0.2293, 0.5, 0], ["Si", "16m", 0.2575, 0.2575, 0.3678]], "relaxed_in": "r²SCAN", "starting_structure": "a guess, made by putting other elements into another crystal's structure, and relaxing or resizing it with learned potentials"}, "ground_state": {"method": "r²SCAN", "program": "dft", "energy_above_hull_meV_per_atom": 96, "magnetic_order": "none"}, "notes_on_the_results": {"notes": ["The free electrons' plasma energy is 3.48 eV (3.9 across c and 2.5 along c). The plasmon is given for light polarised across c, where the crystal conducts best. That polarisation's ε₁ first rises through zero at 1.74 eV, but with an ε₂ of 17 that is too damped to count as a plasmon. The lowest zero that is sharp, or has little loss, is the plasmon at 14.90 eV.", "For light polarised across c, the ε₂ of the transitions between bands is already over 1 at 0.3 eV, the lowest energy that is looked at, so no onset is given. A clear window, in which it stays under 1 just above the plasmon, is looked for only where the plasmon lies under 5 eV.", "At 633 nm, by axis, ε is 0.73 + 18i across c and −4.8 + 16i along c. Depending on the polarisation, it reflects 51% across c and 57% along c, a contrast of 6 points.", "The absorption of a small sphere of it in water has no strong, clear peak between 0.5 and 5 eV, but rises to 59 μm² per μm³ by 5 eV. The sphere's plasmon needs ε₁ near −3.5 and a small ε₂.", "From 1.74 eV to 2.40 eV, ε₁ is negative for one polarisation and positive for another, and that is the widest of several such stretches. But to count as hyperbolic it has to be larger in size than ε₂ in both, and no such range is 0.05 eV wide. Within that stretch it comes nearest at 2.20 eV, where ε is 1.1 + 17i across c and −0.95 + 14i along c."]}, "run_times": {"this_property": ["r²SCAN single point with independent-particle optics (23 atoms, 147 k-points, 242 bands, k·p interpolation between the k-points): 3.0 min on 4 vCPUs (AMD EPYC)."]}}